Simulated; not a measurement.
{"formula": "Ca2Sn", "space_group": "Pnma", "property": "point defect", "of": {"defect": "N on Sn's site"}, "method": {"name": "HSE06 supercell at one k-point, with the atoms held where r²SCAN left them after a search in PBEsol, and corrected for its size", "program": "VASP 6.6.1, with our DFT code for the band gap and the permittivities, our DFT code for the step to the valence-band top, and pydefect 0.10.1 for the correction", "known_error": "Twenty donors' levels were 0.13 eV from measured ones on average, but the eight deeper than 0.1 eV were 0.3 off and the worst 1.2. Any check of this hybrid's levels against measurement, here or in the notes, used r²SCAN's step from the supercell's highest filled level to the valence-band top. None was repeated with the hybrid's own step, which is used here. That step is calculated in our DFT code, and is taken to be the same in VASP."}, "notes": ["Charges from +1 to −1 were calculated, in a supercell of 48 atoms whose images lie 12.4 Å apart. There, at one mean-value k-point, away from Γ, VASP relaxed 14 defect structures with PBEsol, and then, with r²SCAN, the best at each charge that the defect held. A relaxation stops, often at its first step in the second functional, once it is predicted to gain under 4 meV more in the first or 8 meV in the second, and that gain is counted. One that runs out of steps may have up to 50 meV left. The size correction (after Kumagai and Oba) uses a static permittivity of 22 to 26 by axis, from our DFT code's perturbation theory with r²SCAN. That functional gives this crystal a direct gap of only 0.31 eV, so the permittivity is a rough one, from a coarse k-mesh that avoids the points of high symmetry."], "caution": "Some of these results are doubtful; see the notes after them.", "values": {"host_band_gap_eV": 0.39, "stable_charges": [1, 0], "transition_levels": [{"charges": "+1/0", "above_valence_band_eV": 0.18, "below_conduction_band_eV": 0.21}]}, "structure": {"cell": {"a": 7.926, "b": 5.067, "c": 9.532}, "sites": [["Ca", "4c", 0.0216, 0.25, 0.1839], ["Ca", "4c", 0.1574, 0.25, 0.5715], ["Sn", "4c", 0.2508, 0.25, 0.8921]], "relaxed_in": "r²SCAN", "starting_structure": "a calculated one from the Materials Project"}, "ground_state": {"method": "r²SCAN", "program": "our DFT code", "energy_above_hull_meV_per_atom": 0, "magnetic_order": "none"}, "notes_on_the_results": {"notes": ["VASP then ran HSE06 on three of the defect's structures and on the perfect cell, with the atoms held. Those are the states that were stable in r²SCAN or might become so, and the hybrid hasn't tested any other charge. The valence-band top is the perfect cell's highest level, moved by HSE06's own step from its k-point to the true top, and the gap of 0.4 eV is HSE06's by our DFT code. These values leave out spin–orbit coupling, which hardly changes the ground state's gap. The step from the perfect cell's highest filled level to the valence-band top is 0.22 eV, by two HSE06 runs in our DFT code on r²SCAN's structures: the perfect supercell at its one k-point, and the crystal's own cell on a k-mesh. Having only one k-point shifts that level, usually downwards through the exact exchange, and counting the step from it cancels that error.", "As the Fermi level rises through the gap, the defect's charge goes from +1 to 0. (+1/0) lies 0.18 eV above the valence-band top and 0.21 eV below the conduction-band bottom. No negative state was found to be stable in the gap (though the crossing (0/−1) lies only 0.14 eV inside the conduction band).", "Counting from the valence-band top, the study from r²SCAN's energies, in the same gap, has (+1/0) at 0.14 eV.", "At a charge of +1, it has 5 Ca at 2.34 to 2.39 Å, where Sn had 9 Ca at 3.14 to 3.69 Å (of which 5 Ca are now 4.91 to 5.09 Å away), and lies 2.0 Å off the site. At a charge of 0, with one unpaired electron and 40% of the atoms' spin on one N and two Ca, it has 5 Ca at 2.31 to 2.37 Å, where Sn had 9 Ca at 3.14 to 3.69 Å (of which 5 Ca are now 4.91 to 5.12 Å away), and lies 2.1 Å off the site.", "Not every starting structure settled in the search for a distortion that traps an electron at a charge of +1, so a lower state at a charge of 0 may have been missed.", "At a charge of +1 and 0 it has moved so far that it is really an interstitial beside a vacancy. Only the nearest neighbours are listed, so longer bonds may be left out.", "The remaining notes are on the crystal's structure and ground state.", "In r²SCAN, a gap as narrow as this crystal's is often half the real one, or less."]}, "run_times": {"this_property": ["Our DFT code, r²SCAN single point (12 atoms, 45 k-points): 11 s on 4 vCPUs (AMD EPYC).", "Our DFT code, HSE06 single point with band energies (12 atoms, 54 k-points, bands at 3 k-points): 4.5 min on 16 vCPUs (AMD EPYC).", "Our DFT code, r²SCAN single point with band energies (12 atoms, 54 k-points, bands at 4 k-points): 12 s on 4 vCPUs (AMD EPYC).", "Our DFT code, r²SCAN DFPT permittivity and Born charges with their ground state (12 atoms, 45 k-points): 3.5 min on 16 vCPUs (AMD EPYC).", "Our DFT code, r²SCAN DFPT Γ-point phonons with their ground state (12 atoms, 45 k-points): 17 min on 16 vCPUs (AMD EPYC).", "pydefect, finite-size charge corrections, 14 runs: 2 to 3 s each on 4 vCPUs (AMD EPYC), summing to 30 s.", "Our DFT code, HSE06 single point of the perfect supercell for the step to the valence-band top (48 atoms, 1 k-point): 26 s on 16 vCPUs (Intel Xeon).", "Our DFT code, HSE06 single point with band edges for the step to the valence-band top (12 atoms, 60 k-points): 20 s on 16 vCPUs (Intel Xeon).", "Its runs, timed or not, include those on the perfect crystal, and the semilocal search for the defect's structures."]}}